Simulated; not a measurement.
{"formula": "Fr2RbLaF6", "space_group": "Fm-3m", "property": "refractive index and optical absorption", "method": {"name": "r²SCAN by independent particles, moved to HSE06's gap, without excitons, local fields, phonons or spin–orbit coupling", "program": "dft", "known_error": "In our tests on 54 crystals with direct gaps over 1.2 eV, it missed the refractive index measured below the gap by 3% on average, while Abbe numbers were about a quarter too high, and absorption near the edge was often only half the measured."}, "notes": ["r²SCAN misplaces the f levels of La, so the transitions from or to them are unreliable.", "The onsets rest on HSE06's gap, which is too narrow in such halides, and leave out excitons, which lower a real edge and so take back part of that error. In our tests on five, that gap lay from 1.5 eV under the measured edge of absorption to 0.3 above it.", "The remaining notes are on the crystal's structure and ground state.", "Nearly all the compounds of Fr from which the hull is built are copies of like elements' compounds, so a missing competing phase is likelier than usual.", "The gap of a halide in r²SCAN is typically 25 to 35% too narrow, by our tests."], "caution": "Some of these results are doubtful; see the notes after them.", "structure": {"cell": {"a": 9.98}, "sites": [["Fr", "8c", 0.25, 0.25, 0.25], ["Rb", "4a", 0, 0, 0], ["La", "4b", 0.5, 0.5, 0.5], ["F", "24e", 0.2681, 0, 0]], "relaxed_in": "r²SCAN", "starting_structure": "a guess, made by putting other elements into another crystal's structure, with its cell estimated from like compounds, by learned potentials and a fit to DFT's volumes"}, "values": {"refractive_index_at_long_wavelengths": 1.5, "electronic_permittivity": 2.25, "refractive_index_at_589_nm": 1.51, "abbe_number": 79, "onset_of_direct_absorption_at_1_per_μm_eV": 8.0, "onset_above_band_gap_eV": 0.59, "onset_of_direct_absorption_at_10_per_μm_eV": 8.98, "direct_absorption_at_589_nm_per_μm": 0, "efficiency_of_an_ideal_solar_cell_0.5_μm_thick_by_direct_absorption_percent": 0.0}, "ground_state": {"method": "r²SCAN", "program": "dft", "energy_above_hull_meV_per_atom": 32, "magnetic_order": "none"}, "notes_on_the_results": {"notes": ["Every transition is moved up by 1.14 eV, which makes the least direct gap 7.40 eV, as in HSE06. That is also its band gap.", "The transition across r²SCAN's least direct gap, at Γ, is weak: its Kane energy 2|p|²/m is 0.15 eV, as a mean over polarisations. That is summed over the 3 transitions within about 0.03 eV of the lowest. The first transition at that point whose mean Kane energy is 1 eV or more lies 0.59 eV higher.", "Direct absorption that is under 1 per μm, but can still matter in a thick piece, begins at the least direct gap of 7.40 eV.", "Up to 14 eV, the mean ε₂, smoothed by 0.1 eV, has a peak of 3.7 at 10.5 eV.", "Spin–orbit coupling, which is left out, narrows the least direct gap by 0.12 eV, and may move the onsets by as much."]}, "run_times": {"this_property": ["HSE06 single point with band energies (10 atoms, 3×3×3 k-mesh, bands at 3 k-points): 12 s on 16 vCPUs (Intel Xeon).", "r²SCAN single point with independent-particle optics, 2 runs (10 atoms, 4×4×4 k-mesh): 19 s (1 k-point for the optics, 42 empty bands) and 2.4 min (62 empty bands, k·p interpolation between the k-points) on 4 vCPUs (Intel Xeon).", "Together these used 14 vCPU-minutes."]}}